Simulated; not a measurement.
{"formula": "PdAgZn5", "space_group": "Imma", "property": "electric field gradients and quadrupole couplings", "method": {"name": "r²SCAN", "program": "our DFT code", "known_error": "In our tests on 74 crystals, 83 quadrupole couplings of various elements lay typically 10% from the measured ones, and within 25% four times in five, though small ones can be far off."}, "notes": ["The gradients are for atoms at rest. Vzz is the tensor's principal value of largest size. A coupling is the size of eQVzz/h, for the isotope's tabulated quadrupole moment Q (Stone, IAEA, INDC(NDS)-0833, 2021). A site's number counts its element's sites in the structure's order.", "The gradient at Pd is what is left of large parts that cancel. In our repeats of gradients over 0.3 × 10²¹ V/m² that passed our other checks, our DFT code's and VASP's sizes differed by over a quarter at 3 of 36 sites of Pd and 12 of 55 of Pt."], "caution": "Some of these results are doubtful; see the notes after them.", "values": {"sites": {"Pd": {"Vzz_1e21_V_per_m2": 2.55, "asymmetry": 0.15, "isotope": "105Pd", "quadrupole_coupling_size_MHz": 40.6, "highest_NQR_line_MHz": 12.1}, "Ag": {"Vzz_1e21_V_per_m2": -4.32, "asymmetry": 0.04}, "Zn1": {"Vzz_1e21_V_per_m2": -3.21, "asymmetry": 0.4, "Vzz_axis": "along c (towards a neighbouring Ag)", "isotope": "67Zn", "quadrupole_coupling_size_MHz": 9.47, "highest_NQR_line_MHz": 2.76}, "Zn2": {"Vzz_1e21_V_per_m2": -7.58, "asymmetry": 0.9, "Vzz_axis": "towards a neighbouring Pd", "isotope": "67Zn", "quadrupole_coupling_size_MHz": 22.4, "highest_NQR_line_MHz": 6.01}, "Zn3": {"Vzz_1e21_V_per_m2": 2.95, "asymmetry": 0.07, "Vzz_axis": "at 47° to its shortest bond (to Zn)", "isotope": "67Zn", "quadrupole_coupling_size_MHz": 8.71, "highest_NQR_line_MHz": 2.61}}}, "structure": {"cell": {"a": 7.951, "b": 8.018, "c": 6.795}, "sites": [["Pd", "4a", 0, 0, 0], ["Ag", "4e", 0, 0.25, 0.3136], ["Zn", "4e", 0, 0.25, 0.7048], ["Zn", "8g", 0.25, 0.0017, 0.25], ["Zn", "8i", 0.2124, 0.25, 0.9944]], "relaxed_in": "r²SCAN", "starting_structure": "a calculated one from the Alexandria database"}, "ground_state": {"method": "r²SCAN", "program": "our DFT code", "energy_above_hull_meV_per_atom": 58, "magnetic_order": "none"}, "notes_on_the_results": {"notes": ["At Zn3, a coarser mesh of k-points changes the gradient by 5%.", "At Pd and Ag, a coarser mesh of k-points may change the gradient by up to a quarter, or by 0.04 × 10²¹ V/m² where it is small.", "Where the asymmetry is near 1, Vzz's sign and axis say little."]}, "run_times": {"this_property": ["Our DFT code, r²SCAN single point with electric field gradients, 2 runs (14 atoms): 18 s (384 k-points) and 24 s (864 k-points) on 16 vCPUs (Intel Xeon)."]}}